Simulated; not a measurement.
{"formula": "Sn(BF4)I", "space_group": "C2/m", "property": "Mössbauer parameters", "of": {"nucleus": "119Sn"}, "method": {"name": "r²SCAN+rVV10", "program": "dft", "known_error": "In our tests its isomer shifts missed 27 measured ones by 0.12 mm/s on average, and its splittings were typically a quarter off, and too large for tin(II)."}, "notes": ["The parameters are for atoms at rest. Velocities are for the γ ray of 23.87 keV. The splitting has the sign of eQVzz, for the excited level's tabulated quadrupole moment Q of −132 mb (Stone, IAEA, INDC(NDS)-0833, 2021).", "The isomer shift is against CaSnO₃ or SnO₂, from the density at the nucleus by a straight line that is fitted to the measured shifts of 27 sites. How well it ranks similar crystals hasn't been tested.", "Spin–orbit coupling is left out, which can move the gradients at and beside Sn and I. In our tests it moved some heavy elements' by next to nothing, and Bi's in Bi₂Se₃ by over half.", "Where the asymmetry is near 1, the signs and Vzz's axis say little.", "The remaining notes are on the crystal's structure and ground state.", "The gap of a halide in r²SCAN+rVV10 is typically 25 to 35% too narrow, by our tests.", "With spin–orbit coupling a gap in r²SCAN+rVV10 is usually too narrow, so it needn't be nearer the real one than the gap without."], "structure": {"cell": {"a": 11.253, "b": 7.019, "c": 7.728, "beta": 114.39}, "sites": [["Sn", "4i", 0.2059, 0, 0.1816], ["B", "4i", 0.3635, 0, 0.7588], ["I", "4i", 0.0368, 0, 0.766], ["F", "4i", 0.2716, 0, 0.5706], ["F", "4i", 0.488, 0, 0.7728], ["F", "8j", 0.1597, 0.338, 0.1467]], "relaxed_in": "r²SCAN+rVV10", "starting_structure": "a calculated one from the Alexandria database"}, "values": {"sites": {"Sn": {"isomer_shift_mm_per_s": 4.0, "quadrupole_splitting_mm_per_s": -1.81, "Vzz_1e21_V_per_m2": 19.6, "asymmetry": 0.85, "Vzz_axis": "along b (towards a neighbouring F)"}}}, "ground_state": {"method": "r²SCAN+rVV10", "program": "dft", "energy_above_hull_meV_per_atom": 31, "magnetic_order": "none"}, "notes_on_the_results": {"notes": ["By Löwdin's projections, Sn's valence shell holds 1.92 s and 1.28 p electrons, of which the p orbital along the axis of Vzz holds 0.27 electrons, and the two across it 0.50 each on average. These counts move charge from anions to cations, so they compare only between sites with like neighbours, and to about 0.03 electron. In our tests such counts followed large changes of a gradient, but not always those of about 10%. In a few test crystals an s electron was worth about +3.6 mm/s of shift, and a p electron −0.4."]}, "run_times": {"this_property": ["r²SCAN+rVV10 single point with electric field gradients (14 atoms, 144 k-points): 8 s on 16 vCPUs (Intel Xeon).", "r²SCAN+rVV10 single point (14 atoms, 144 k-points): 17 s on 16 vCPUs (Intel Xeon).", "Together these used 6.7 vCPU-minutes."]}}